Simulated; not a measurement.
{"formula": "Sr2Au3Ga5", "space_group": "Ibam", "property": "plasma frequency and Fermi velocity", "method": {"name": "r²SCAN", "program": "The DFT code and BoltzTraP2 26.3.1", "known_error": "In our tests on 28 metals, its plasma frequencies missed the measured ones by 13% in the median and were mostly too high, most of all in the magnets Fe and FeSn, at 1.7 and 2.6 times the measured."}, "notes": ["BoltzTraP2 interpolated the bands from 4508 irreducible k-points. The sums over the Fermi surface are at 300 K, without spin–orbit coupling. The plasma frequency is Drude's, unscreened. All electrons are taken to have one mean free path λ, which isn't calculated. Correlations that make electrons heavier are left out."], "values": {"plasma_frequency_eV": 4.3, "rms_fermi_velocity_1e5_m_per_s": 6.18, "resistivity_times_mean_free_path_1e-16_ohm_m2": 17.6, "lowest_plasma_frequency_eV": 4.09, "highest_plasma_frequency_eV": 4.53, "resistivity_times_mean_free_path_along_best_axis_1e-16_ohm_m2": 15.0, "resistivity_times_mean_free_path_along_worst_axis_1e-16_ohm_m2": 21.0}, "structure": {"cell": {"a": 10.784, "b": 12.499, "c": 6.275}, "sites": [["Sr", "8j", 0.2451, 0.3744, 0], ["Au", "4a", 0, 0, 0.25], ["Au", "8j", 0.1258, 0.6281, 0], ["Ga", "4b", 0.5, 0, 0.25], ["Ga", "8g", 0, 0.2426, 0.25], ["Ga", "8j", 0.1361, 0.1224, 0]], "relaxed_in": "r²SCAN", "starting_structure": "a calculated one from the Alexandria database"}, "ground_state": {"method": "r²SCAN", "program": "dft", "energy_above_hull_meV_per_atom": 0, "magnetic_order": "none"}, "notes_on_the_results": {"notes": ["The plasma frequency is 4.53 eV along c, 4.28 along b and 4.09 along a, with a root mean square of 4.30. On their own k-mesh, these sums have 0.39 states per eV and atom at the Fermi level.", "The resistivity times λ is 15.0 × 10⁻¹⁶ Ω m² along c, 17.7 along b and 21.0 along a, with a harmonic mean of 17.6."]}, "run_times": {"this_property": ["r²SCAN single point with band energies, 16 runs (20 atoms, 144 k-points): from 12 s (bands at 38 k-points) to 2.5 min (bands at 902 k-points) on 16 vCPUs, summing to 17 min.", "BoltzTraP2, band interpolation and Boltzmann transport, 5 runs (20 atoms, 9 bands): from 3 s (38 irreducible k-points) to 22 s (1,619 irreducible k-points) on 4 vCPUs, summing to 44 s.", "BoltzTraP2, band interpolation and Boltzmann transport (20 atoms, 9 bands, 4,508 irreducible k-points): 61 s on 32 vCPUs (Intel Xeon).", "Together these used 5.2 vCPU-hours."]}}